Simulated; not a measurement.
{"formula": "Ru2HfSi", "space_group": "Fm-3m", "property": "point defect", "of": {"defect": "N on Si's site"}, "method": {"name": "r²SCAN supercell at one k-point, searched from several starting structures in PBEsol, corrected for its size, and set against HSE06's band edges", "program": "VASP 6.6.1, with our DFT code for the band edges and the permittivity, and pydefect 0.10.1 for the correction"}, "notes": ["This method can miss carriers that trap themselves on low-spin Co in its oxides, so it may miss one on Ru here, and a shallow level may in truth be deep.", "N₂ is taken as no richer than at 1000 K and 1 bar, and all else is at 0 K.", "Only the nearest neighbours are listed, so longer bonds may be left out.", "The remaining notes are on the crystal's structure and ground state.", "In an intermetallic compound, boride, carbide or silicide of a transition metal, the gap in r²SCAN can be too wide as well as too narrow."], "caution": "Some of these results are doubtful; see the notes after them.", "values": {"host_band_gap_eV": 0.84, "stable_charges": [0, -1, -3], "further_charges_may_be_stable": true, "transition_levels": [{"charges": "0/-1", "above_valence_band_eV": 0.0, "below_conduction_band_eV": 0.84, "kind": "shallow acceptor"}, {"charges": "-1/-3", "above_valence_band_eV": 0.1, "below_conduction_band_eV": 0.73}], "formation_energy_with_fermi_level_at_valence_band_top_eV": {"0": 5.55, "-1": 5.55, "-3": 5.76}, "formation_energy_with_fermi_level_in_mid_gap_eV": 4.5, "growth_for_these_energies": {"favours_the_defect": "most", "chemical_potentials_from_elements_at_0_K_eV": {"N": -1.78, "Si": -1.32}, "in_equilibrium_with": ["elemental Ru", "solid HfN from OQMD"]}}, "structure": {"cell": {"a": 6.146}, "sites": [["Ru", "8c", 0.25, 0.25, 0.25], ["Hf", "4a", 0, 0, 0], ["Si", "4b", 0.5, 0.5, 0.5]], "relaxed_in": "r²SCAN", "starting_structure": "a calculated one from the Open Quantum Materials Database"}, "ground_state": {"method": "r²SCAN", "program": "our DFT code", "energy_above_hull_meV_per_atom": 0, "magnetic_order": "none"}, "notes_on_the_results": {"notes": ["Charges from +1 to −3 were calculated, in a supercell of 52 atoms whose images lie 9.7 Å apart. There, at one mean-value k-point, away from Γ, VASP relaxed 22 defect structures with PBEsol, and then, with r²SCAN, the best at each charge that the defect held. A relaxation stops, often at its first step in the second functional, once it is predicted to gain under 4 meV more in the first or 8 meV in the second, and that gain is counted. One that runs out of steps may have up to 50 meV left. The size correction (after Kumagai and Oba) uses a static permittivity of 54. Across a direct gap of only 0.43 eV that permittivity may be too large, and so the correction too small.", "Aligned by the mean electrostatic potential, HSE06's valence-band top lies 0.17 eV below r²SCAN's, and its conduction-band bottom 0.32 eV above r²SCAN's, whose gap is 0.35 eV with the supercell's settings. These values leave out spin–orbit coupling, which narrows the ground state's gap by 0.04 eV. Unless it is said below, a deep level stays put while those edges move, so its depth changes by that edge's shift.", "The level (0/−1) is shallow: no deeper state of its hole was found by a search that began in PBEsol, and a hydrogen-like model with a calculated band mass of 0.22 free-electron masses binds it by under 0.01 eV. The level (−1/−3) is where those two charges cross, but the charge −2 may be stable between them, since its hole might trap itself in so polar a crystal, and no distortion that would trap it was calculated. The charge of −1 may not be stable at all, since the state at a charge of −2 may lie lower.", "At a charge of −1, it has 1 Hf at 2.00 Å and 4 Ru at 2.13 Å, where Si had 8 Ru at 2.66 Å and 6 Hf at 3.07 Å (of which 4 Ru are now 3.61 to 3.64 Å away and 5 Hf are now 3.32 to 4.29 Å away), and lies 1.3 Å off the site. At a charge of −3, it has 2 Ru at 1.89 Å and 2 Hf at 2.11 Å, where Si had 8 Ru at 2.66 Å and 6 Hf at 3.07 Å (of which 6 Ru are now 3.19 to 4.21 Å away and 4 Hf are now 3.56 to 4.37 Å away), and lies 1.7 Å off the site.", "These further numbers aren't settled. A state at a charge of −2 isn't counted, since a carrier might trap itself more deeply. If it is counted, then by r²SCAN's own states, at +1, 0, −1, −2 and −3, (−2/−3) lies 0.35 eV inside the valence band. A carrier in a wide orbital is counted from its band edge there, and moves with it from r²SCAN to HSE06. The energy of so spread a hole depends on the cell. At its one k-point, the perfect crystal's highest filled level lies 0.84 eV below the valence-band top.", "With the Fermi level at the valence-band top, the formation energy is 6.64 eV at a charge of +1. By these runs that charge is never stable, and in a larger cell the defect may not keep it."], "on_the_method": {"known_error": "Twenty donors' levels were 0.15 eV from measured ones on average, but the seven deeper than 0.1 eV were 0.4 off and the worst 1.4; formation energies were 0.5 eV off for Schottky and Frenkel pairs, nearly all in halides, and a like calculation of neutral oxygen vacancies was 0.8 eV off."}}, "run_times": {"this_property": ["Our DFT code, r²SCAN single point (4 atoms, 6×6×6 k-mesh): 5 s on 4 vCPUs (Intel Xeon).", "Our DFT code, HSE06 single point (4 atoms, 6×6×6 k-mesh): 8 s on 16 vCPUs (Intel Xeon).", "Our DFT code, r²SCAN single point with band energies (4 atoms, 7×7×7 k-mesh, bands at 4 k-points): 5 s on 4 vCPUs (Intel Xeon).", "Our DFT code, r²SCAN DFPT Γ-point phonons, permittivity and Born charges with their ground state (4 atoms, 9×9×9 k-mesh, 14×14×14 k-mesh for the density and further k-points of its own for the field's response): 35 s on 4 vCPUs (AMD EPYC).", "pydefect, finite-size charge corrections, 22 runs: 2 to 3 s each on 4 vCPUs, summing to 50 s.", "Its runs, timed or not, include those on the perfect crystal, and any on an element, but not those behind its hull of competing phases."]}}